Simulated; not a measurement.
{"formula": "CaMgSi2O6", "space_group": "C2/c", "property": "band gap under pressure", "method": {"name": "r²SCAN, from cells of slightly less and more volume with the shape and atoms relaxed, at 0 K", "program": "dft", "known_error": "In our tests of r²SCAN on nine mostly stiff crystals without moments, the gap's dE/d ln V was on average 1.0 eV from the measured one and its dE/dP 7 meV per GPa, though a soft crystal's error per GPa can be many times that."}, "notes": ["The remaining notes are on the crystal's structure and ground state.", "A crystal with this formula and space group has been made, but this one began from another, predicted structure, and needn't have the same arrangement of atoms.", "The gap in r²SCAN is typically 20 to 30% too narrow, by our tests."], "caution": "Some of these results are doubtful; see the notes after them.", "structure": {"cell": {"a": 10.279, "b": 9.494, "c": 5.51, "beta": 112.22}, "sites": [["Ca", "4e", 0, 0.1065, 0.25], ["Mg", "4e", 0, 0.7484, 0.25], ["Si", "8f", 0.2044, 0.4161, 0.1759], ["O", "8f", 0.1148, 0.274, 0.1232], ["O", "8f", 0.1262, 0.0996, 0.6934], ["O", "8f", 0.1588, 0.4813, 0.8741]], "relaxed_in": "r²SCAN", "starting_structure": "a calculated one from the Alexandria database"}, "values": {"gap_slope_with_pressure_meV_per_GPa": 27.3, "gap_slope_with_log_volume_eV": -2.08, "least_direct_gap_slope_with_log_volume_eV": null, "hydrostatic_bulk_modulus_GPa": 76.1}, "measured": ["Measured: bulk modulus 113 GPa (clinopyroxene, elasticity measurement).", "Measured: bulk modulus 113 GPa (clinopyroxene, 298 K, adiabatic)."], "ground_state": {"method": "r²SCAN", "program": "dft", "energy_above_hull_meV_per_atom": 80, "band_gap_eV": 5.25, "magnetic_order": "none"}, "notes_on_the_results": {"notes": ["With 2% less and more volume (steps of 0.02 in ln V), and the shape and atoms relaxed, the pressure changes by +1.66 and −1.38 GPa, which is a bulk modulus of 76.1 GPa. Each 1% of volume changes a by 0.09%, b by 0.60% and c by 0.33%, and the angles too.", "The r²SCAN gap changes by +46 meV when squeezed and by −38 meV when stretched, so dE/d ln V is −2.08 eV and dE/dP is 27.3 meV per GPa.", "The least direct gap changes by +75 meV when squeezed and by −62 meV when stretched. Those make no single slope. The squeezed side alone gives a dE/d ln V of −3.75 eV and the stretched side −3.10, and neither counts as a result.", "The remaining notes are on the crystal's structure and ground state.", "The crystal lies 80 meV per atom above another structure of this formula, a measured one (COD 1000007) in space group C2/c too but with its atoms arranged differently."]}, "run_times": {"this_property": ["r²SCAN relaxation in a fixed cell, 9 runs (20 atoms, 168 k-points): from 16 s (5 steps) to 48 s (6 steps) on 16 vCPUs (Intel Xeon), summing to 4.3 min.", "r²SCAN single point with band energies, 3 runs (20 atoms): from 8 s (40 k-points, bands at 63 k-points) to 14 s (36 k-points, bands at 62 k-points) on 16 vCPUs (Intel Xeon), summing to 34 s.", "Together these used 79 vCPU-minutes."]}}